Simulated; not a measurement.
{"formula": "Ca4Th3PuN8", "space_group": "R-3m", "property": "band gap", "method": {"name": "HSE06, without phonons or spin–orbit coupling", "program": "dft", "known_error": "We have no test on such magnets, and in our tests on four magnetic dioxides of actinides HSE06 missed the measured gap by 0.3 eV on average."}, "notes": ["Whether the gap is direct is left open, since the calculated cell is nearly 4 copies of a smaller one, whose bands it folds together.", "HSE06 with spin–orbit coupling isn't set up here for magnets.", "Spin–orbit coupling, which is left out, splits a partly filled f shell, and may change this gap markedly.", "The remaining notes are on the crystal's structure and ground state.", "A partly filled 5f shell has several states in r²SCAN, and a calculation can end in one that is up to 0.1 eV per atom above the lowest, with another gap and another ranking of the magnetic orders.", "r²SCAN puts the filled 5f levels of plutonium too high and the empty ones too low, so the real gap may be much wider than r²SCAN's.", "r²SCAN can choose the wrong magnetic order, or give one to a crystal that really has none."], "caution": "The crystal's structure or ground state is in some doubt; see the notes after the results.", "values": {"band_gap_eV": 1.67, "gap_type": null, "least_direct_gap_eV": null, "band_gap_with_spin_orbit_eV": null}, "structure": {"cell": {"a": 7.249, "c": 17.322}, "sites": [["Ca", "3a", 0, 0, 0], ["Ca", "9e", 0.5, 0, 0], ["Th", "9d", 0.5, 0, 0.5], ["Pu", "3b", 0, 0, 0.5], ["N", "6c", 0, 0, 0.2418], ["N", "18h", 0.1631, 0.8369, 0.5744]], "relaxed_in": "r²SCAN", "starting_structure": "a calculated one from the Alexandria database"}, "ground_state": {"method": "r²SCAN", "program": "dft", "energy_above_hull_meV_per_atom": 24, "band_gap_eV": 0.75, "band_gap_with_spin_orbit_eV": 0.57, "magnetic_order": "ferromagnetic", "kind_of_order_is_decided_in_this_method": false}, "notes_on_the_results": {"notes": ["The remaining notes are on the crystal's structure and ground state.", "The ground state's moments on plutonium are the spins alone, without the orbital moments that spin–orbit coupling brings. The real moments on plutonium, and their order, may be quite different, or they may vanish.", "The magnetic order is undecided, since the lowest states are too close to rank with confidence.", "The gap depends on the order: in r²SCAN and on the same k-points, another state, with opposed spins and no net moment, has a gap that is 0.19 eV wider.", "A distortion to a lower symmetry shifts atoms by up to 0.04 Å, which is averaged out in the structure that is given."]}, "run_times": {"this_property": ["HSE06 single point with band energies, 2 runs (16 atoms, 3×3×3 k-mesh, bands at 6 k-points, spin-polarised): 3.1 to 4.3 min each on 16 vCPUs.", "PBEsol+U single point, 2 runs (16 atoms, 2×2×2 k-mesh, spin-polarised): 19 to 25 s each on 4 vCPUs (Intel Xeon).", "PBEsol+U search for the lowest filling of the orbitals (16 atoms, 2×2×2 k-mesh, spin-polarised, light settings): 4.7 min on 4 vCPUs (Intel Xeon).", "Together these used 2.3 vCPU-hours."]}}